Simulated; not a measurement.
{"formula": "Mg5PdIn4", "space_group": "P4/mmm", "property": "plasma frequency and Fermi velocity", "method": {"name": "r²SCAN", "program": "The DFT code and BoltzTraP2 26.3.1", "known_error": "In our tests on 28 metals, its plasma frequencies missed the measured ones by 13% in the median and were mostly too high, most of all in the magnets Fe and FeSn, at 1.7 and 2.6 times the measured."}, "notes": ["BoltzTraP2 interpolated the bands from 11739 irreducible k-points. The sums over the Fermi surface are at 300 K, without spin–orbit coupling. The plasma frequency is Drude's, unscreened. All electrons are taken to have one mean free path λ, which isn't calculated. Correlations that make electrons heavier are left out."], "caution": "The crystal's structure or ground state is in some doubt; see the notes after the results.", "values": {"plasma_frequency_eV": 7.73, "rms_fermi_velocity_1e5_m_per_s": 11.6, "resistivity_times_mean_free_path_1e-16_ohm_m2": 10.3, "lowest_plasma_frequency_eV": 6.43, "highest_plasma_frequency_eV": 8.3, "resistivity_times_mean_free_path_along_best_axis_1e-16_ohm_m2": 9.35, "resistivity_times_mean_free_path_along_worst_axis_1e-16_ohm_m2": 13.0}, "structure": {"cell": {"a": 3.201, "c": 20.718}, "sites": [["Mg", "1a", 0, 0, 0], ["Mg", "2g", 0, 0, 0.2128], ["Mg", "2g", 0, 0, 0.4256], ["Pd", "1d", 0.5, 0.5, 0.5], ["In", "2h", 0.5, 0.5, 0.1066], ["In", "2h", 0.5, 0.5, 0.3181]], "relaxed_in": "r²SCAN", "starting_structure": "a calculated one from the Alexandria database"}, "ground_state": {"method": "r²SCAN", "program": "dft", "energy_above_hull_meV_per_atom": 11, "magnetic_order": "none"}, "notes_on_the_results": {"notes": ["The plasma frequency is 8.30 eV in the ab plane and 6.43 along c, with a root mean square of 7.73. On their own k-mesh, these sums have 0.36 states per eV and atom at the Fermi level.", "The resistivity times λ is 9.35 × 10⁻¹⁶ Ω m² in the ab plane and 13.0 along c, with a harmonic mean of 10.3.", "The remaining notes are on the crystal's structure and ground state.", "The crystal's relaxation moved far from the starting structure."]}, "run_times": {"this_property": ["r²SCAN single point with band energies (10 atoms, 200 k-points, bands at 57 k-points): 18 s on 4 vCPUs (AMD EPYC).", "r²SCAN single point with band energies, 19 runs (10 atoms, 200 k-points): from 10 s (bands at 120 k-points) to 50 s (bands at 1,957 k-points) on 16 vCPUs (AMD EPYC), summing to 8.7 min.", "BoltzTraP2, band interpolation and Boltzmann transport, 5 runs (10 atoms, 8 bands): from 17 s (120 irreducible k-points) to 46 s (1,617 irreducible k-points) on 4 vCPUs (AMD EPYC), summing to 2.2 min.", "BoltzTraP2, band interpolation and Boltzmann transport, 2 runs (10 atoms, 8 bands): 1.7 min (4,305 irreducible k-points) and 13 min (11,739 irreducible k-points) on 32 vCPUs (Intel Xeon).", "Together these used 10 vCPU-hours."]}}